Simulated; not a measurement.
{"step": "Rh(hfac)(CO)2* → Rh(CO)2* + hfac*", "covered_by": "Zn*, 25 in the cell, or 15.9 a nm²", "abbreviations": {"hfac": "hexafluoroacetylacetonate, C5HO2F6"}, "face": "Rh(111)", "about": "Part of a network of reactions for the thermal atomic layer deposition of Rh on itself. The slab was cut from the crystal at rev-vdW-DF2's lattice (a = 3.811 Å), and is 6.6 Å thick, with its lowest 50% of atoms held. In rev-vdW-DF2's tests of this slab with Cl, CO and an adatom, a finer k-mesh than the energies' moved an energy of adsorption by up to 0.01 eV (0.6%), a wider cell (where the site was the same) by 0.04 eV (2.1%), and more held layers by 0.06 eV (3.0%), where the percentages are of those energies' mean size. The clean slab has no moment in rev-vdW-DF2, but r²SCAN+rVV10 has a magnetic state that is 3 meV an atom lower, which isn't used.", "method": "Plane-wave PAW DFT in our DFT code. rev-vdW-DF2 made the structures and vibrations, from starts that learned potentials proposed, and r²SCAN+rVV10, optB88-vdW and RPBE are single points on those structures. optB88-vdW is close kin to rev-vdW-DF2, so their agreement shows little. RPBE has no dispersion, so it binds large fragments too weakly, to the slab and to each other. A star marks what is adsorbed. Energies are electronic, with no zero-point energy unless they say so. PET-MAD ran with D3 dispersion. The slab is Rh100, with its lowest 50 atoms held, in a cell of 1.57 nm² by 27.5 Å, with a dipole correction. Its k-mesh is 2×2 shifted for structures and 3×3 for energies, which are extrapolated from a Gaussian smearing of 0.2 eV. Each energy had a search for lower electronic states. rev-vdW-DF2's also tested for a magnet, and the other methods have spin only where it found one. In a bond or a structure the slab's atoms are marked (s) and the layer's (l), and z is from the slab's highest atom under the layer alone. Atoms count as bonded within 1.22 times the sum of their covalent radii plus 0.1 Å, and hollows of different stacking aren't told apart. Wavenumbers are with the slab held still, so by the reduced mass the stretch of a bond to one of its atoms is too low, by up to about half where that atom is much the lighter. The layer is held still too, so the stretch of a heavy atom's bond to one of its light atoms can be several times too low. The layer serves as the surface. Its atoms stay near their places in the lowest arrangement found in which all touch the slab, and none of the slab's moves by over about 1.8 Å. Each energy is taken against that layer alone. Whatever the equation names is added to the whole layer. Whether such a layer would form, or last at a process's temperature, isn't tested here. Each reactant and product is at its lowest found, in a cell of its own with the whole layer.", "the_layer_alone_in_rev-vdW-DF2": {"copies_by_their_bonds": {"Zn to 3 Rh": 25}, "contacts_of_bonding_length_between_copies": {"Zn–Zn": 75}}, "search": "The learned potential PET-MAD began 32 scans, and refined the lowest. DFT tried 2 of its lowest paths, and a lower one may exist. Moves between sites are taken to be faster than the step.", "known_errors": ["Against 15 barriers of small molecules on Ru, Rh, Ir and NiAl, derived from measurements (three are those of functionals that match molecular beams, one of them RPBE), the mean absolute error was 0.41 eV (46% of the mean size) in rev-vdW-DF2, 0.50 (55%) in r²SCAN+rVV10, 0.35 (39%) in optB88-vdW and 0.16 (18%) in RPBE. On average rev-vdW-DF2 put the 7 from the gas 0.56 eV (77%) too low, the 5 splittings on the surface 0.29 eV (31%) too low and the 3 recombinations 0.28 eV (22%) too high. In rev-vdW-DF2, 29 differences between them of over 0.2 eV (0.87 on average) were 58% off, and 86% had the right sign. So rev-vdW-DF2 missed our pass mark (0.2 eV and 25%, with differences under 50% off and 85% right in sign). RPBE met it. Trends between faces are barely tested. No measured case had a halogen, a precursor or a large ligand, or was on Mo or a silicide.", "In all 26 whole reactions that were checked against tabulated enthalpies (of metal halides, carbonyls and RuO₄), all four methods put the way from the gaseous precursor to the film too far uphill, by a mean 1.6 to 1.9 eV a molecule (47% to 57% of the mean size). Their spread doesn't show this error, and how it's shared among the steps is unknown.", "That check is of clean faces. Among spectators only two values were checked, water's binding among O on Ru and CO's barrier to burning among O on Rh (with 0.44 of a layer, against the measured 0.5), and the mean absolute error was 0.18 eV (20% of the mean size) in rev-vdW-DF2, 0.33 (37%) in r²SCAN+rVV10, 0.18 (21%) in optB88-vdW and 0.27 (30%) in RPBE. These are too few for a pass.", "A lower arrangement may exist. A fragment that is no step's reactant has seldom had such a start.", "Of 161 random states and tops on covered faces, a search twice as long from another seed found one lower by over 0.1 eV for 29 (18%), by 1.12 eV at most, and only a higher one for 25. It found one for 1 of the 2 that had none.", "In 14 random cases with no spin in the narrower cells, VASP's r²SCAN+rVV10 gave the saddles' heights over their two ends within 0.008 eV of this program's on average (1.0% of their mean size), and 0.04 eV at worst."], "outcome": "The top is a saddle that was converged on DFT's forces, with a negative curvature along its mode. DFT relaxations from its two sides gave the structures before and after it. Those could stop at 0.05 eV/Å, so either may be a shelf and no true minimum.", "top_above_the_reactants_eV": {"covered": {"rev-vdW-DF2": 0.43, "r²SCAN+rVV10": 0.41, "optB88-vdW": 0.45, "RPBE": 0.54, "range": "0.13 eV, 28% of their mean size (0.04 eV without RPBE)"}, "clean": {"rev-vdW-DF2": 0.87, "r²SCAN+rVV10": 0.89, "optB88-vdW": 0.9, "RPBE": 0.88}}, "top_above_the_free_molecule_eV": {"covered": {"rev-vdW-DF2": -0.52, "r²SCAN+rVV10": -1.16, "optB88-vdW": -0.74, "RPBE": 1.83, "range": "2.99 eV, 281% of their mean size (0.64 eV without RPBE)", "signs": "differ, but only by RPBE's"}, "clean": {"rev-vdW-DF2": -2.52, "r²SCAN+rVV10": -3.37, "optB88-vdW": -2.52, "RPBE": 0.47}}, "rise_of_the_top_from_the_clean_face_eV": {"rev-vdW-DF2": 2.0, "r²SCAN+rVV10": 2.21, "optB88-vdW": 1.77, "RPBE": 1.35, "range": "0.86 eV, 47% of their mean size (0.44 eV without RPBE)", "signs": "agree"}, "rates": {"about": "By transition-state theory, at kT/h over the highest in free energy of the top and the two sides, with no tunnelling, diffusion or count of equivalent paths. Where two fragments meet, a constant is per site, and is to be multiplied by both coverages. The adsorbate's atoms vibrate harmonically on a rigid slab, with imaginary modes and those under 50 cm⁻¹ raised to that, which understates the entropy of what is loosely bound. They leave out the layer's own vibrations and the entropy of its arrangements. The products apart have no energy here, so no rise to them is counted.", "°C": [200, 300, 400], "forward": {"rev-vdW-DF2_zero_point_change_to_the_top_eV": -0.08, "rev-vdW-DF2_prefactor_over_the_top_at_300_°C_per_s": "2.8e+13", "log10_rate_constant_per_s": {"rev-vdW-DF2": [9.6, 10.4, 10.9], "r²SCAN+rVV10": [9.8, 10.5, 11.0], "optB88-vdW": [9.4, 10.2, 10.7], "RPBE": [8.4, 9.4, 10.0], "range": [1.4, 1.1, 1.0], "range_without_RPBE": [0.4, 0.3, 0.3]}}, "from_the_gas": {"about": "Of an ideal gas that is trapped at every collision, and then either leaves or takes this step, on 15 sites a nm².", "collisions_per_site_and_s_at_10_Pa": [4200.0, 3800.0, 3500.0], "log10_chance_per_collision": {"rev-vdW-DF2": [-0.1, -0.4, -0.8], "r²SCAN+rVV10": [0.0, 0.0, 0.0], "optB88-vdW": [0.0, 0.0, 0.0], "RPBE": [-24.1, -20.7, -18.3], "range": [24.1, 20.7, 18.3], "range_without_RPBE": [0.1, 0.4, 0.8]}}}, "in_rev-vdW-DF2": {"apart": {"Rh(hfac)(CO)2*": "Rh to 1 Zn; O to 1 Zn (×2); C to 1 Zn"}, "along_the_path": {"before": {"eV_against_the_top_on_the_structures_mesh": -0.35, "parting_Rh1–O6_Å": 2.13, "bonded": "Rh to 3 Zn; C to 1 Zn; O to 2 Zn"}, "top": {"eV_against_the_top_on_the_structures_mesh": 0.0, "parting_Rh1–O6_Å": 2.7, "bonded": "Rh to 3 Zn; O to 2 Zn (×2); C to 1 Zn"}, "after": {"eV_against_the_top_on_the_structures_mesh": -0.32, "parting_Rh1–O6_Å": 3.33, "bonded": "Rh to 3 Zn; O to 2 Zn (×2); C to 1 Zn"}}, "at_the_top": {"bonds_to_the_slab_Å": {"Rh1–Zn(l)": [2.55, 2.57, 2.86], "O6–Zn(l)": [2.12, 2.25], "C10–Zn(l)": [2.18], "O11–Zn(l)": [2.08, 2.08]}, "own_bonds_Å": {"Rh1–C2": 1.91, "C2–O3": 1.15, "Rh1–C4": 1.85, "C4–O5": 1.16, "O6–C7": 1.34, "C7–C8": 1.37, "C8–C10": 1.46, "C10–O11": 1.4, "C10–C12": 1.52, "C12–F13": 1.36, "C12–F14": 1.37, "C12–F15": 1.36, "C7–C16": 1.52, "C16–F17": 1.36, "C16–F18": 1.35, "C16–F19": 1.36}, "bader_charge_e": -1.77, "bader_charges_e": {"Rh1": 0.21, "C2": 0.96, "O3": -1.11, "C4": 0.92, "O5": -1.12, "O6": -1.13, "C7": 0.57, "C8": -0.05, "C10": 0.35, "O11": -1.07, "C12": 1.7, "F13": -0.64, "F14": -0.65, "F15": -0.62, "C16": 1.72, "F17": -0.61, "F18": -0.63, "F19": -0.65}, "work_function_eV": {"the_layer_alone": 4.65, "with_it": 5.27}, "wavenumbers_cm-1": "76i 27 31 37 44 47 50 54 62 71 80 83 100 122 125 143 167 226 251 276 281 316 328 333 349 362 372 417 432 434 448 469 489 506 548 563 601 622 646 710 759 837 844 964 1018 1044 1058 1082 1092 1164 1185 1225 1325 1531 1945 1996 3096", "structure_Å": "Rh1 0.00 0.00 4.19; C2 0.93 1.12 5.43; O3 1.59 1.70 6.16; C4 0.36 -1.69 4.87; O5 0.67 -2.67 5.39; O6 -2.66 -0.24 3.85; C7 -3.55 0.49 4.54; C8 -3.54 1.86 4.67; H9 -4.33 2.29 5.28; C10 -2.56 2.80 4.15; O11 -1.35 2.28 3.65; C12 -2.30 3.90 5.17; F13 -3.45 4.56 5.49; F14 -1.42 4.84 4.71; F15 -1.77 3.42 6.32; C16 -4.48 -0.31 5.44; F17 -3.84 -0.65 6.59; F18 -5.60 0.37 5.78; F19 -4.88 -1.48 4.87; Zn(l) 0.99 1.05 2.08; Zn(l) -0.47 -1.43 2.10; Zn(l) -1.77 0.92 2.13; Zn(l) -3.26 -1.39 2.16; Zn(l) -3.33 3.48 2.23; Zn(l) -0.45 3.40 2.15"}}, "notes": ["In RPBE the reactant lies above the free molecule at this structure, so barriers and rates from that state mean little there."], "run_times": ["a search for a fragment's layers with the learned potential PET-MAD (133 atoms): 1,267 s on 16 vCPUs (AMD EPYC).", "anneals by molecular dynamics, and relaxations with a learned potential, and not DFT (125 atoms): 46 s on one shared H100.", "relaxations with a learned potential, and not DFT (125 atoms): 1 s on one shared H100.", "rev-vdW-DF2 relaxation of a slab in our DFT code, 2 runs (125 atoms): 81 to 326 s each on 16 vCPUs (AMD EPYC, Intel Xeon).", "rev-vdW-DF2 single point on a slab in our DFT code, with a search for lower electronic states, 2 runs (125 atoms): 76 to 1,371 s each on 16 vCPUs (AMD EPYC, Intel Xeon).", "a search for a fragment's poses with the learned potential PET-MAD (144 atoms): 2,638 s on 16 vCPUs (Intel Xeon).", "a search for a step's saddles with the learned potential PET-MAD (144 atoms): 3,365 s on 16 vCPUs (AMD EPYC).", "rev-vdW-DF2 search for a saddle and its ends in our DFT code, with the learned potential PET-MAD choosing the steps (144 atoms): 4,206 s on 16 vCPUs (Intel Xeon).", "a run of our DFT code that needed more memory, 2 runs (125 to 144 atoms): 415 to 767 s each on 16 vCPUs (AMD EPYC, Intel Xeon).", "rev-vdW-DF2 single point on a slab in our DFT code, with a search for lower electronic states, 2 runs (125 to 144 atoms): 651 to 722 s each on 32 vCPUs (AMD EPYC).", "r²SCAN+rVV10 single point on a slab in our DFT code, with a search for lower electronic states, 2 runs (125 to 144 atoms): 414 to 567 s each on 16 vCPUs (AMD EPYC).", "optB88-vdW single point on a slab in our DFT code, with a search for lower electronic states, 2 runs (125 to 144 atoms): 171 to 571 s each on 16 vCPUs (Intel Xeon).", "RPBE single point on a slab in our DFT code, with a search for lower electronic states, 2 runs (125 to 144 atoms): 95 to 203 s each on 16 vCPUs (AMD EPYC, Intel Xeon).", "rev-vdW-DF2 force constants of an adsorbate by finite differences in our DFT code, 4 runs (144 atoms): 1,177 to 2,474 s each on 16 vCPUs (AMD EPYC, Intel Xeon)."]}